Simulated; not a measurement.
{"material": "amorphous Nb₅₄Ti₄₆ oxide", "family": "optical oxide films and glasses", "design": {"base": "Ti", "second": "Nb", "second_percent": 54, "third": null, "third_percent": 0, "fourth": null, "fourth_percent": 0}, "nominal_atomic_percent": {"Nb": 16.51, "O": 69.42, "Ti": 14.07}, "method": "One cell of this glass, which learned potentials quenched from the melt and DFT then relaxed. One cell's values scatter about the glass's. Springs kept the hot anions from pairing. So fast a quench leaves more disorder than a real glass has, and the composition may really crystallise or unmix. VASP then calculated the cells in r²SCAN+rVV10 at one k-point, without spin. A cell counts as relaxed if no force is over 0.15 eV/Å. A learned potential proposes how the ions follow a strain or a field, and directions in which it slides are pinned. That can leave one cell's modulus a fifth too high. The moduli are Voigt's averages, an upper bound. Neighbours are counted within 1.32 times the cation's usual distance to its three nearest anions, and their means are over the cations. The mean bond length averages each kind of bond's median. The formation energy is from the elements' crystals and molecules, whose runs had their own cutoff and k-meshes, with no correction. The electrons' responses are plain r²SCAN's. The spectrum is of independent electrons on a finer mesh, with the empty bands raised by HSE06's shift. Tauc's line is fitted where α is 30,000 to 200,000 per cm, and no gap is given where it ends well below the cells' lowest transitions. The index is at 633 nm, from ε∞ in a finite field, with that spectrum's dispersion.", "check_against_measurements": {"summary": "Against measurements on dense films and bulk glasses of oxides and oxynitrides, this method's mean error, and its root-mean-square error in a change, were: density 1% low and 5% (45 cases); Young's modulus 18% low and 21% (29 cases); index 1% high and 3% (34 cases); dielectric constant κ 3% low and 37% (76 cases); Tauc gap 13% low and 23% (31 cases, and 1 with no value). Over amorphous materials of all sorts, they were 1% high and 2% for 50 bond lengths, and 1% high and 13% for 53 coordination numbers. No formation energy or thermal conductivity was compared.", "properties": {"density": {"bar": "met", "least_change_taken_as_resolved": "12%"}, "Young's modulus": {"bar": "missed, with an error in a change of 21% (23% among films), against a bar of 11% and 64% for predicting no change", "least_change_taken_as_resolved": "26%"}, "refractive index": {"bar": "missed, with an error in a change of 4.1% among films, against a bar of 3.5% and 19% for predicting no change", "least_change_taken_as_resolved": "7%"}, "dielectric constant κ": {"bar": "missed, with an error in a change of 37% (45% among films), against a bar of 15% and 90% for predicting no change", "least_change_taken_as_resolved": "57%"}, "Tauc gap": {"bar": "missed, with an error in a change of 23%, against a bar of 9% and 39% for predicting no change", "least_change_taken_as_resolved": "26%"}, "mean bond length": {"bar": "missed, with an error in a change of 2.7% among films, against a bar of 2% and 22% for predicting no change", "least_change_taken_as_resolved": "4%"}, "mean coordination number": {"bar": "missed, with an error in a change of 13% (15% among films), against a bar of 10% and 69% for predicting no change", "least_change_taken_as_resolved": "17%"}}}, "atoms_in_the_cell": {"Nb": 16, "O": 68, "Ti": 14}, "density_g_per_cm3": 4.269, "youngs_modulus_gpa": 103.703, "mean_coordination": 5.833, "mean_bond_length_angstrom": 1.972, "formation_energy_ev_per_atom": -3.035, "bulk_modulus_gpa": 76.225, "shear_modulus_gpa": 40.724, "failures": [], "structure_from_the_learned_potential": {"cubic_cell_side_angstrom": 10.824, "positions_angstrom": {"Nb": [[8.164, 9.616, 5.145], [8.51, 2.529, 4.992], [0.626, 9.166, 3.684], [6.543, 4.424, 2.689], [5.702, 10.094, 8.008], [9.128, 6.26, 4.393], [4.653, 9.67, 0.523], [5.34, 2.111, 5.672], [8.301, 9.03, 1.68], [3.645, 3.587, 9.007], [5.037, 1.587, 2.166], [5.13, 6.726, 7.6], [10.471, 4.654, 6.866], [10.476, 9.239, 8.467], [4.688, 6.204, 0.33], [10.452, 3.155, 1.855]], "O": [[8.675, 7.133, 2.48], [9.323, 10.418, 7.407], [3.96, 3.271, 5.452], [10.215, 6.302, 6.178], [4.533, 3.464, 2.613], [7.909, 4.736, 1.504], [5.173, 1.134, 4.035], [1.938, 7.06, 9.808], [10.327, 5.075, 2.671], [8.221, 0.721, 4.836], [3.991, 10.611, 2.116], [0.001, 2.838, 8.872], [4.236, 8.445, 7.081], [2.966, 1.818, 9.079], [0.285, 5.379, 8.569], [3.314, 1.926, 1.162], [2.477, 5.596, 1.239], [10.159, 9.603, 4.942], [10.411, 4.411, 0.276], [3.779, 7.892, 0.552], [8.836, 4.048, 7.944], [1.143, 8.819, 7.517], [8.662, 5.571, 9.983], [9.205, 7.862, 8.375], [2.737, 4.287, 7.659], [1.296, 0.051, 3.066], [8.199, 10.717, 0.677], [2.306, 10.007, 0.32], [4.674, 5.755, 6.149], [8.51, 7.811, 0.141], [6.78, 9.732, 6.315], [1.981, 3.785, 10.343], [9.109, 4.445, 5.225], [1.1, 4.085, 5.842], [5.641, 0.701, 0.453], [2.253, 6.534, 6.37], [7.112, 2.563, 6.585], [9.062, 2.452, 0.608], [6.763, 3.133, 4.277], [5.185, 3.255, 7.971], [0.743, 1.537, 0.682], [6.746, 0.234, 9.054], [4.221, 5.979, 9.013], [4.397, 4.237, 0.005], [5.311, 5.793, 2.054], [7.313, 5.579, 3.896], [10.024, 9.394, 2.216], [6.701, 2.406, 1.724], [7.501, 9.444, 3.4], [9.537, 2.518, 3.318], [0.469, 0.403, 8.766], [8.677, 1.628, 9.218], [1.67, 8.032, 2.248], [6.435, 8.183, 8.38], [8.285, 7.65, 5.241], [0.037, 7.197, 3.883], [6.225, 8.988, 1.067], [9.886, 2.316, 6.354], [6.83, 5.739, 7.971], [6.28, 6.625, 10.509], [2.368, 5.497, 3.926], [4.464, 9.831, 9.456], [0.092, 9.055, 10.261], [4.912, 0.693, 6.84], [0.196, 6.715, 0.71], [7.178, 3.378, 9.795], [1.457, 3.324, 2.354], [2.139, 8.983, 4.838]], "Ti": [[1.251, 1.844, 9.736], [9.134, 3.599, 9.841], [9.84, 1.306, 7.926], [9.198, 6.095, 0.985], [1.232, 6.186, 2.722], [1.057, 5.498, 10.183], [2.5, 8.249, 6.436], [2.125, 0.471, 1.551], [7.459, 1.328, 10.793], [7.796, 7.082, 9.295], [2.791, 4.873, 5.687], [6.966, 3.85, 8.064], [3.024, 3.828, 1.486], [1.515, 8.21, 0.304]]}}, "structure_relaxed_by_dft": {"cubic_cell_side_angstrom": 10.807, "positions_angstrom": {"Nb": [[8.19, 9.609, 5.225], [8.498, 2.553, 4.945], [0.66, 9.19, 3.663], [6.533, 4.442, 2.691], [5.663, 10.057, 8.006], [9.142, 6.268, 4.386], [4.657, 9.649, 0.565], [5.338, 2.08, 5.688], [8.319, 9.052, 1.696], [3.61, 3.584, 9.006], [5.05, 1.585, 2.183], [5.094, 6.693, 7.607], [10.46, 4.594, 6.857], [10.457, 9.205, 8.432], [4.628, 6.196, 0.313], [10.447, 3.133, 1.819]], "O": [[8.682, 7.139, 2.503], [9.281, 10.36, 7.325], [3.97, 3.25, 5.459], [10.215, 6.261, 6.178], [4.532, 3.442, 2.682], [7.936, 4.739, 1.526], [5.208, 1.112, 4.04], [1.929, 7.083, 9.791], [10.335, 5.071, 2.662], [8.221, 0.736, 4.929], [3.974, 10.616, 2.131], [10.789, 2.833, 8.804], [4.219, 8.42, 7.101], [2.923, 1.797, 9.056], [0.267, 5.338, 8.564], [3.342, 1.956, 1.159], [2.461, 5.589, 1.199], [10.193, 9.596, 4.929], [10.403, 4.411, 0.276], [3.75, 7.888, 0.593], [8.791, 4.052, 7.918], [1.133, 8.768, 7.473], [8.644, 5.562, 9.972], [9.176, 7.843, 8.369], [2.749, 4.28, 7.623], [1.303, 0.11, 3.078], [8.176, 10.71, 0.673], [2.284, 10.027, 0.331], [4.707, 5.743, 6.134], [8.479, 7.8, 0.158], [6.742, 9.699, 6.315], [1.955, 3.787, 10.296], [9.112, 4.439, 5.175], [1.114, 4.053, 5.808], [5.627, 0.69, 0.461], [2.266, 6.516, 6.313], [7.076, 2.605, 6.551], [9.056, 2.45, 0.555], [6.765, 3.127, 4.233], [5.165, 3.206, 8.0], [0.734, 1.561, 0.669], [6.709, 0.243, 9.04], [4.172, 5.911, 9.029], [4.375, 4.197, 0.042], [5.264, 5.755, 2.036], [7.292, 5.596, 3.896], [10.076, 9.379, 2.173], [6.684, 2.432, 1.691], [7.596, 9.48, 3.433], [9.512, 2.498, 3.278], [0.422, 0.382, 8.724], [8.641, 1.623, 9.148], [1.68, 8.016, 2.245], [6.417, 8.16, 8.363], [8.304, 7.646, 5.266], [0.075, 7.188, 3.897], [6.228, 8.977, 1.132], [9.883, 2.368, 6.342], [6.795, 5.73, 7.995], [6.225, 6.642, 10.486], [2.398, 5.433, 3.873], [4.457, 9.774, 9.479], [0.064, 9.055, 10.234], [4.875, 0.668, 6.845], [0.195, 6.715, 0.71], [7.164, 3.373, 9.799], [1.461, 3.297, 2.343], [2.198, 8.969, 4.789]], "Ti": [[1.214, 1.828, 9.686], [9.134, 3.627, 9.798], [9.79, 1.277, 7.863], [9.184, 6.089, 0.996], [1.222, 6.172, 2.713], [1.061, 5.502, 10.172], [2.505, 8.232, 6.393], [2.134, 0.514, 1.557], [7.424, 1.34, 10.748], [7.764, 7.081, 9.305], [2.788, 4.838, 5.651], [6.922, 3.841, 8.066], [3.059, 3.84, 1.548], [1.5, 8.228, 0.315]]}}, "run_times": ["melt and quench on the learned potential PET-MAD-S 1.6 (with VASP's single points, to correct its pressure), 6 runs (98 to 102 atoms): 5,476 to 7,797 s each on 4 vCPUs (AMD EPYC, Intel Xeon).", "r²SCAN+rVV10 relaxation in VASP, 6 runs (98 to 102 atoms): 540 to 2,564 s each on 16 vCPUs (AMD EPYC, Intel Xeon).", "r²SCAN response to a field in VASP, 4 runs (98 atoms): 2,027 to 3,340 s each on 16 vCPUs (AMD EPYC).", "r²SCAN+rVV10 force constants in VASP, 4 runs (98 atoms): 759 to 952 s each on 16 vCPUs (AMD EPYC).", "r²SCAN+rVV10 elastic constants in VASP, 6 runs (98 to 102 atoms): 1,088 to 1,974 s each on 16 vCPUs (AMD EPYC).", "HSE06 levels in VASP, 4 runs (98 atoms): 229 to 418 s each on 16 vCPUs (AMD EPYC, Intel Xeon).", "r²SCAN optical spectrum in VASP, 4 runs (98 atoms): 563 to 1,030 s each on 16 vCPUs (AMD EPYC, Intel Xeon)."]}